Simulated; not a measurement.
{"formula": "Li2MoO4", "space_group": "R-3", "property": "relaxed structure and ground state", "method": {"name": "PBEsol", "program": "dft", "in_general": "The crystal is relaxed with density functional theory in a plane-wave PAW code, using PBEsol, a GGA functional, with spin. DFT starts from a learned potential's guess (PET-MAD or PET-OMat) where that lies near the starting structure, and from the starting structure too where the guess goes far. A few collinear magnetic orders are tried wherever a moment survives, and the relaxation keeps the starting symmetry unless such an order lowers it. All this is at 0 K, for perfectly ordered crystals, without zero-point energy, spin–orbit coupling, a Hubbard U or long-range dispersion forces."}, "values": {"volume_Å3_per_atom": 13.48, "density_g_per_cm3": 3.06, "formation_energy_eV_per_atom": -2.195, "band_gap_eV": 4.43, "least_direct_gap_eV": 4.47, "magnetic_order": "none"}, "structure": {"cell": {"a": 14.331, "c": 9.551}, "sites": [["Li", "18f", 0.0193, 0.2118, 0.414], ["Li", "18f", 0.023, 0.214, 0.0848], ["Mo", "18f", 0.0194, 0.2148, 0.7495], ["O", "18f", 0.0013, 0.328, 0.7484], ["O", "18f", 0.0876, 0.2136, 0.5956], ["O", "18f", 0.0894, 0.2149, 0.9028], ["O", "18f", 0.0984, 0.2085, 0.2498]], "relaxed_in": "PBEsol", "starting_structure": "a measured one from the Crystallography Open Database", "before_relaxation": {"space_group": "R-3", "cell": {"a": 14.318, "c": 9.576}, "sites": [["Li", "18f", 0.0194, 0.2117, 0.4139], ["Li", "18f", 0.0242, 0.2136, 0.0851], ["Mo", "18f", 0.0193, 0.2151, 0.7494], ["O", "18f", 0.0019, 0.3283, 0.7487], ["O", "18f", 0.0875, 0.2138, 0.5965], ["O", "18f", 0.0889, 0.2145, 0.9019], ["O", "18f", 0.0996, 0.2098, 0.2502]]}}, "measured": ["Measured at 150 K: a = 14.318 Å and c = 9.576 Å (Yip et al., Dalton Transactions, 2009; COD 7024042). The relaxed volume is 0.1% smaller. In the measured cell, the relaxed fractional coordinates put every atom within 0.03 Å of its measured place."], "notes_on_the_results": {"notes": ["Relaxed Li₂MoO₄: space group R-3, 42 atoms in the primitive cell, 13.48 Å³ per atom, 3.06 g/cm³", "Neighbours: Li1 and Li2 have 4 O at 1.93 to 1.98 Å [LiO₄ tetrahedron, angles 100 to 116°]. Mo has 4 O at 1.77 Å [MoO₄ tetrahedron]. O1, O2, O3 and O4 have 1 Mo at 1.77 Å and 2 Li at 1.93 to 1.98 Å. The shortest Li–Li distance is 3.14 Å and Li–Mo 3.20 Å.", "Formation energy: −2.195 eV per atom, from bcc Li (space group Im-3m), bcc Mo (space group Im-3m) and O₂ molecules.", "Magnetism: no moments survive from a start with parallel spins.", "Band gap (PBEsol): 4.43 eV, indirect, from Γ to a point near k = (1, −0.04, 0.01). The least direct gap is 4.47 eV, at a point near k = (0, 0.87, 0.03). Here k is in the reciprocal axes of the conventional cell."]}, "run_times": {"this_calculation": ["The learned potential PET-MAD, first guess at the structure, which DFT may not use (42 atoms): 11 s on 4 vCPUs (AMD EPYC).", "PBEsol single point, 2 runs (42 atoms): 7 s (3×3×3 k-mesh, spin-polarised) and 26 s (80 k-points) on 16 vCPUs.", "PBEsol relaxation (42 atoms, 3×3×3 k-mesh, 5 steps): 9 s on 16 vCPUs (Intel Xeon).", "PBEsol single point with band energies, 3 runs (42 atoms, 3×3×3 k-mesh): from 14 s (bands at 48 k-points) to 14 s (bands at 19 k-points) on 16 vCPUs, summing to 42 s.", "Together these used 23 vCPU-minutes."]}}